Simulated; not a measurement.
{"material": "amorphous SiO₂/largely crystalline HfO₂ with an oxide layer of 50% P and 50% Y", "family": "dipole layers between amorphous silica and largely crystalline hafnia", "design": {"dopant": "P", "codopant": "Y", "share": 50}, "added_cations_1e14_per_cm2": {"P": 3.63, "Y": 3.63}, "method": "Learned potentials made this structure. NEP89 quenched the two films, and PET-MAD relaxed them, and then, with every mass set to 25 u, melted the middle of the stack at 5000 K, held it at 3200 K for 4.5 ps, cooled it to 1400 K in 9 ps and then to 100 K, and relaxed it. r²SCAN at 500 eV (PAW, Γ point, dipole correction) then relaxed it for up to 12 steps, towards 0.12 eV/Å. Atoms tagged 0 stayed where the potentials put them, and those tagged 2 moved as one body. A threshold shift is the vacuum step of a blank, which is the same stack with a layer of HfO₂, less this stack's. In trials with P alone, no chain of bonds joined the silica to the hafnia in 3 of 16 cells. The shift of such a cell is that of two separate faces with the oxide between them, and not of a bonded gate stack.", "check_against_measurements": "This method missed its check: for six elements, differences between mean shifts were 0.32 V off, where 0.25 was allowed and predicting no change gives 0.44. That supports a large change's direction, and not its size. The other quantities are unchecked. No measured shift was compared for P. Measured with Y alone, in other stacks: −0.14 V for 0.1 nm of its oxide, and −0.22 V for 0.7 nm (Zheng et al., IEEE Transactions on Electron Devices, 2022).", "limits": "There is no silicon channel, gate metal or fixed charge, and the layer was put at the interface by hand. The potentials have no explicit long-range electrostatics. PET-MAD's energies favour large dipoles more than r²SCAN's do, so it probably exaggerates differences between layers. The slab's free faces can set its gap.", "note": "This is one small glass. Its step scatters by about 0.8 V from glass to glass, so only the mean of many is a prediction. A state's shares are as the DFT code divides it among the atoms, and another division would give other shares.", "caution": "Some of these results are doubtful; see the notes after them.", "zero_of_the_shifts": "The blank only adds HfO₂ to HfO₂, which should shift nothing, yet its vacuum step lies 0.26 ± 0.05 V from that of the stack with no layer, for an unknown cause. So the zero of these shifts is unsure by about that much, and those from the blank were mostly more negative than the measured ones.", "threshold_shift_of_all_cells_V": {"mean": -0.352, "standard_error": 0.103, "cells": 126, "mean_from_the_stack_with_no_layer": -0.091}, "r2SCAN": {"vacuum_step_hafnia_less_silica_eV": -0.846, "slab_gap_eV": 4.571, "highest_filled_state_shares": {"Si": 0.0, "O": 0.95, "Hf": 0.04, "P": 0.0, "Y": 0.0}, "lowest_empty_state_shares": {"Si": 0.0, "O": 0.4, "Hf": 0.6, "P": 0.0, "Y": 0.0}, "threshold_shift_V": -0.395, "largest_force_left_eV_per_angstrom": 0.091, "dopants": {"P": {"effective_coordination_number": 3.93, "oxygen_bond_angstrom": 1.533, "share_of_its_oxygens_on_Si": 0.4, "share_of_its_oxygens_on_Hf": 0.4}, "Y": {"effective_coordination_number": 4.55, "oxygen_bond_angstrom": 2.212, "share_of_its_oxygens_on_Si": 0.35, "share_of_its_oxygens_on_Hf": 0.65}}, "Si_O_Si_bridges": 42, "oxygens_on_one_Si": 12, "O_O_bonds": 0}, "structure_from_the_learned_potentials": {"cell_angstrom": [10.5, 10.5, 30.0], "elements": "Si Si O O O O Si Si O Si Si Si O O Si O O O O O Si Si Si O Si Si O O Si Si O Si O O O O O Si Si O O O O O O O O O O O Si O Si O O O Si O O O Si O O O O O O O O Si Si O O O O O Hf Hf Hf O O O Hf O O O O O Hf O Hf O Hf O O O O Hf O O Hf O Hf Hf Hf O O Hf Hf O Hf O O O O O Hf O O O O O Hf Hf Hf O Hf O Hf O O O O O O Hf O O O O O Hf O Hf O O P O O O Y O P O Y O Y O Y O O O P P O O O O", "tags": "111011101000100000101010100111110001000011100110010010100101111001100101112111111212122221212121122212221112112222121112212121122211112222221121111111111111111111111111", "positions_angstrom": [[2.049, 9.444, 12.722], [8.184, 0.973, 9.349], [1.999, 5.763, 9.752], [2.651, 1.291, 7.38], [2.953, 9.055, 11.4], [8.519, 7.726, 12.852], [6.148, 9.398, 14.414], [8.625, 1.405, 6.27], [6.141, 6.684, 12.037], [2.862, 2.906, 7.31], [1.826, 6.92, 8.663], [10.411, 3.842, 6.221], [4.968, 6.15, 15.712], [6.499, 3.457, 7.544], [7.624, 4.631, 7.588], [4.256, 3.054, 6.389], [7.015, 5.874, 6.764], [8.949, 10.359, 5.848], [1.82, 8.661, 14.104], [7.37, 8.236, 5.722], [0.285, 0.501, 11.021], [3.783, 0.12, 7.417], [3.013, 4.552, 10.106], [3.461, 9.398, 6.386], [7.082, 7.971, 11.972], [7.291, 8.768, 8.928], [8.755, 1.414, 7.914], [4.264, 3.66, 15.493], [9.784, 3.009, 12.473], [7.822, 3.857, 10.399], [8.812, 2.355, 13.525], [5.271, 4.822, 14.949], [2.096, 7.242, 5.517], [6.136, 8.044, 8.038], [7.091, 1.838, 5.784], [2.287, 5.406, 13.802], [9.135, 4.276, 7.133], [0.604, 6.722, 6.004], [6.324, 7.329, 6.575], [3.176, 3.6, 8.769], [0.286, 1.911, 11.788], [0.581, 9.818, 12.103], [7.568, 2.309, 9.99], [7.843, 4.937, 9.152], [9.776, 2.42, 5.639], [7.484, 8.16, 10.42], [1.575, 8.38, 9.311], [1.421, 3.504, 6.804], [3.222, 7.095, 7.84], [9.192, 3.907, 11.246], [3.409, 7.758, 6.362], [8.639, 8.682, 7.969], [5.513, 5.212, 11.872], [4.869, 7.239, 5.853], [6.362, 9.176, 12.771], [10.0, 7.893, 5.739], [8.78, 8.806, 6.321], [1.562, 0.393, 10.011], [7.026, 10.352, 9.176], [6.646, 4.186, 11.426], [1.944, 4.108, 12.959], [5.021, 4.761, 13.339], [2.359, 3.847, 11.419], [5.224, 0.85, 7.193], [3.758, 9.966, 8.878], [0.322, 4.064, 13.207], [4.4, 5.172, 10.683], [0.204, 5.249, 5.384], [0.657, 6.54, 7.622], [2.52, 9.575, 9.889], [5.748, 2.313, 6.672], [9.372, 0.332, 10.258], [3.701, 9.44, 20.61], [6.247, 2.554, 20.932], [7.906, 2.484, 24.611], [9.058, 2.17, 19.962], [7.168, 5.989, 19.09], [4.668, 4.312, 20.487], [4.748, 7.729, 20.413], [0.851, 4.152, 18.85], [1.218, 0.932, 14.947], [2.656, 5.988, 24.604], [10.205, 7.879, 20.488], [10.348, 2.486, 24.554], [9.096, 9.676, 20.336], [7.908, 5.982, 24.606], [2.65, 9.487, 24.608], [10.302, 7.739, 22.597], [9.053, 7.735, 24.183], [1.995, 9.317, 16.961], [6.466, 9.483, 23.083], [1.895, 6.17, 16.874], [9.054, 0.732, 24.186], [0.642, 5.94, 20.814], [7.579, 4.23, 22.794], [6.138, 6.008, 20.924], [0.961, 7.805, 19.007], [3.8, 0.735, 24.184], [5.052, 0.734, 22.599], [7.581, 0.731, 22.797], [2.378, 2.446, 19.096], [5.053, 7.733, 22.597], [3.8, 7.736, 24.181], [3.802, 4.236, 24.185], [10.326, 0.728, 20.496], [6.217, 9.429, 20.901], [3.736, 2.459, 20.642], [1.217, 5.988, 23.077], [0.532, 9.627, 15.705], [4.78, 8.919, 15.013], [6.466, 5.982, 23.082], [7.58, 7.735, 22.796], [5.052, 4.234, 22.6], [10.304, 0.735, 22.598], [6.045, 7.68, 18.808], [10.349, 5.987, 24.551], [2.09, 5.963, 18.939], [3.468, 7.725, 18.613], [1.042, 0.749, 18.939], [2.33, 7.739, 22.789], [2.331, 0.738, 22.792], [3.524, 6.091, 20.622], [6.465, 2.481, 23.084], [7.259, 2.695, 19.142], [1.214, 9.488, 23.078], [1.008, 2.49, 20.948], [4.931, 0.694, 20.419], [10.344, 9.488, 24.553], [1.217, 2.487, 23.08], [2.655, 2.487, 24.609], [8.406, 4.533, 19.78], [1.066, 9.498, 20.942], [8.63, 7.323, 19.428], [3.564, 0.682, 18.887], [5.091, 9.483, 24.551], [9.053, 4.232, 24.181], [5.097, 2.483, 24.557], [5.099, 5.987, 24.557], [7.902, 9.484, 24.616], [2.331, 4.237, 22.794], [5.972, 4.273, 18.923], [10.2, 4.069, 20.43], [10.303, 4.233, 22.595], [2.294, 9.51, 19.06], [7.422, 8.353, 14.997], [9.881, 7.658, 15.056], [4.083, 2.404, 16.373], [2.727, 2.529, 17.057], [5.291, 2.058, 17.126], [6.848, 4.287, 15.198], [3.599, 7.688, 16.3], [3.747, 1.258, 15.237], [7.987, 4.397, 16.275], [2.48, 2.748, 13.744], [8.4, 1.258, 15.307], [6.528, 0.805, 19.051], [7.461, 9.338, 19.028], [6.616, 0.351, 14.852], [0.641, 5.722, 15.188], [7.709, 5.599, 17.156], [2.843, 0.381, 13.119], [9.536, 10.374, 16.691], [8.778, 8.399, 14.249], [2.526, 1.329, 14.277], [7.982, 3.04, 17.056], [3.324, 4.3, 18.946], [9.333, 4.531, 15.599], [9.299, 9.823, 14.13]]}, "structure_after_r2SCAN": {"cell_angstrom": [10.5, 10.5, 30.0], "elements": "Si Si O O O O Si Si O Si Si Si O O Si O O O O O Si Si Si O Si Si O O Si Si O Si O O O O O Si Si O O O O O O O O O O O Si O Si O O O Si O O O Si O O O O O O O O Si Si O O O O O Hf Hf Hf O O O Hf O O O O O Hf O Hf O Hf O O O O Hf O O Hf O Hf Hf Hf O O Hf Hf O Hf O O O O O Hf O O O O O Hf Hf Hf O Hf O Hf O O O O O O Hf O O O O O Hf O Hf O O P O O O Y O P O Y O Y O Y O O O P P O O O O", "tags": "111011101000100000101010100111110001000011100110010010100101111001100101112111111212122221212121122212221112112222121112212121122211112222221121111111111111111111111111", "positions_angstrom": [[2.014, 9.39, 12.684], [8.172, 0.986, 9.352], [1.987, 5.772, 9.755], [2.651, 1.291, 7.38], [2.932, 9.014, 11.372], [8.395, 7.761, 12.837], [6.0, 9.594, 14.189], [8.625, 1.405, 6.27], [6.039, 6.782, 11.94], [2.862, 2.906, 7.31], [1.826, 6.92, 8.663], [10.411, 3.842, 6.221], [4.835, 6.291, 15.434], [6.499, 3.457, 7.544], [7.624, 4.631, 7.588], [4.256, 3.054, 6.389], [7.015, 5.874, 6.764], [8.949, 10.359, 5.848], [1.722, 8.545, 14.027], [7.37, 8.236, 5.722], [0.288, 0.5, 10.996], [3.783, 0.12, 7.417], [3.05, 4.589, 10.049], [3.461, 9.398, 6.386], [7.02, 8.028, 11.896], [7.291, 8.768, 8.928], [8.755, 1.414, 7.914], [4.238, 3.734, 15.192], [9.845, 3.051, 12.369], [7.836, 3.863, 10.383], [8.812, 2.446, 13.387], [5.149, 4.972, 14.664], [2.096, 7.242, 5.517], [6.136, 8.044, 8.038], [7.091, 1.838, 5.784], [2.317, 5.466, 13.672], [9.135, 4.276, 7.133], [0.604, 6.722, 6.004], [6.324, 7.329, 6.575], [3.176, 3.6, 8.769], [0.335, 1.917, 11.741], [0.555, 9.801, 12.066], [7.532, 2.318, 9.987], [7.843, 4.937, 9.152], [9.776, 2.42, 5.639], [7.54, 8.139, 10.381], [1.56, 8.387, 9.279], [1.421, 3.504, 6.804], [3.222, 7.095, 7.84], [9.262, 3.908, 11.116], [3.409, 7.758, 6.362], [8.639, 8.682, 7.969], [5.502, 5.289, 11.698], [4.869, 7.239, 5.853], [6.313, 9.303, 12.576], [10.0, 7.893, 5.739], [8.78, 8.806, 6.321], [1.563, 0.384, 9.989], [7.026, 10.352, 9.176], [6.707, 4.284, 11.427], [2.005, 4.137, 12.876], [4.837, 4.842, 13.076], [2.479, 3.859, 11.364], [5.224, 0.85, 7.193], [3.758, 9.966, 8.878], [0.372, 4.123, 13.068], [4.482, 5.229, 10.44], [0.204, 5.249, 5.384], [0.657, 6.54, 7.622], [2.512, 9.566, 9.872], [5.748, 2.313, 6.672], [9.364, 0.354, 10.252], [3.522, 9.66, 20.251], [6.044, 2.778, 20.48], [7.7, 2.701, 24.172], [8.857, 2.39, 19.467], [6.96, 6.211, 18.645], [4.472, 4.536, 20.072], [4.578, 7.95, 19.999], [0.626, 4.37, 18.435], [1.101, 0.981, 14.793], [2.45, 6.206, 24.166], [9.99, 8.098, 20.058], [10.141, 2.704, 24.115], [8.895, 9.88, 19.907], [7.702, 6.2, 24.168], [2.443, 9.705, 24.17], [10.095, 7.957, 22.159], [8.846, 7.953, 23.745], [1.906, 9.522, 16.662], [6.259, 9.701, 22.645], [1.743, 6.386, 16.551], [8.847, 0.95, 23.747], [0.444, 6.156, 20.381], [7.372, 4.448, 22.356], [5.948, 6.241, 20.487], [0.734, 8.042, 18.576], [3.593, 0.952, 23.745], [4.845, 0.951, 22.161], [7.375, 0.949, 22.359], [2.164, 2.658, 18.759], [4.846, 7.95, 22.158], [3.593, 7.954, 23.742], [3.596, 4.453, 23.747], [10.09, 0.948, 20.053], [6.028, 9.619, 20.465], [3.544, 2.669, 20.253], [1.01, 6.206, 22.639], [0.331, 9.726, 15.586], [4.608, 9.105, 14.702], [6.26, 6.2, 22.644], [7.374, 7.952, 22.357], [4.845, 4.452, 22.162], [10.097, 0.952, 22.16], [5.843, 7.901, 18.343], [10.142, 6.205, 24.112], [1.883, 6.183, 18.62], [3.261, 7.926, 18.293], [0.849, 0.96, 18.529], [2.123, 7.956, 22.351], [2.125, 0.956, 22.354], [3.329, 6.309, 20.26], [6.259, 2.698, 22.645], [7.019, 2.916, 18.682], [1.007, 9.706, 22.64], [0.788, 2.706, 20.516], [4.769, 0.897, 20.0], [10.138, 9.706, 24.115], [1.01, 2.704, 22.642], [2.448, 2.705, 24.171], [8.163, 4.731, 19.354], [0.859, 9.722, 20.52], [8.427, 7.522, 19.012], [3.374, 0.89, 18.511], [4.884, 9.701, 24.113], [8.847, 4.45, 23.743], [4.89, 2.701, 24.119], [4.892, 6.205, 24.118], [7.695, 9.702, 24.178], [2.124, 4.454, 22.356], [5.75, 4.524, 18.487], [9.961, 4.274, 19.987], [10.096, 4.45, 22.157], [2.117, 9.726, 18.738], [7.238, 8.569, 14.887], [9.69, 7.846, 15.023], [3.97, 2.585, 16.168], [2.577, 2.791, 16.731], [5.151, 2.333, 17.006], [6.756, 4.512, 14.784], [3.444, 7.843, 15.982], [3.668, 1.312, 15.174], [7.892, 4.624, 15.855], [2.453, 2.724, 13.604], [8.262, 1.403, 15.129], [6.398, 0.98, 18.669], [7.307, 9.527, 18.548], [6.456, 0.555, 14.607], [0.573, 5.947, 14.857], [7.589, 5.808, 16.743], [2.802, 0.318, 13.103], [9.309, 10.461, 16.553], [8.609, 8.55, 14.172], [2.454, 1.334, 14.193], [7.867, 3.26, 16.632], [3.094, 4.519, 18.593], [9.233, 4.782, 15.188], [9.144, 9.955, 13.952]]}, "notes_on_the_results": {"known_limit": "The melt's height was fixed by an assumed volume for each oxide, mostly near its crystal's, so the added thickness largely repeats that input, and says little about which volumes suit a glass. Also, the blank's own HfO₂ opens about two Si–O–Si bridges a cell, and leaves about four more oxygens on one Si, so a gain in bridges against the blank needn't mean that a layer makes any. "}, "run_times": ["melt and quench of 2 cells with the learned potential PET-MAD, 64 runs (168 atoms): 2,067 to 4,628 s each on 4 vCPUs (AMD EPYC, Intel Xeon).", "r²SCAN relaxation, 128 runs (168 atoms): 126 to 1,154 s each on 16 vCPUs (AMD EPYC, Intel Xeon).", "HSE06 single point, 4 runs (168 atoms): 426 to 1,003 s each on 16 vCPUs (AMD EPYC, Intel Xeon)."]}